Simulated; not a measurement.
{"formula": "MoMn4Ir", "space_group": "F-43m", "property": "magnetic ground state among collinear orders", "method": {"name": "r²SCAN", "program": "dft", "known_error": "On metals of V to Ni other than oxides and halides in our tests, it told rightly whether a magnet has a net moment or is an antiferromagnet in 82 of 96, made strong magnets' net moments 14% too large on average, and gave moments to 13 of 22 that have no magnetic order. Its competing phases and elements may have used any of our builds. Put on one zero, their energies agreed within 0.13 meV per atom in nine of ten, but about one magnetic run in fifty ended in another state."}, "notes": ["The moments are spins alone, and a site's is that within a sphere whose radius is about 0.4 of its atom's shortest bond.", "The values with spin–orbit coupling rest on a further run, with no atom moved and the spins started along c. All the others leave it out.", "Plain r²SCAN's moments in the antiferromagnetic metals that we tested were about right where the measured ones are large, but 1 to 2 μB too high where those are about 2 μB or less. Plain r²SCAN also gives moments, small or large, to many metals that have no magnetic order."], "caution": "Some of these results are doubtful; see the notes after them.", "structure": {"cell": {"a": 6.738}, "sites": [["Mo", "4a", 0, 0, 0], ["Mn", "16e", 0.6244, 0.6244, 0.6244], ["Ir", "4c", 0.25, 0.25, 0.25]], "relaxed_in": "r²SCAN", "starting_structure": "a calculated one from the Alexandria database"}, "values": {"magnetic_order": "antiferromagnetic", "kind_of_order_is_decided_in_this_method": true, "net_moment_μB_per_formula_unit": 0.0, "site_moments_μB": {"Mn": [2.39, -2.39]}, "with_spin_orbit": {"sizes_of_spin_moments_μB": {"Mn": 2.37}}, "without_it_on_the_same_k_points": {"sizes_of_spin_moments_μB": {"Mn": 2.38}}, "list_of_orders": [{"order": "the ground state's order (spins opposed in 2/3 of the Mn–Mn pairs at 2.33 Å, 2/3 at 2.37 Å and 2/3 at 4.07 Å)", "energy_meV_per_magnetic_atom": -168}, {"order": "spins opposed in half of the Mn–Mn pairs at 2.33 Å, half at 2.37 Å, 3/4 of the Mn–Mo pairs at 2.76 Å and half of the Mn–Mn pairs at 4.07 Å (0.5 μB on Mo)", "energy_meV_per_magnetic_atom": -127}, {"order": "spins opposed in 2/3 of the Mn–Mn pairs at 2.33 Å, none at 2.37 Å and 2/3 at 4.07 Å", "energy_meV_per_magnetic_atom": -123}, {"order": "Mn opposed to Mo (spins opposed in none of the Mn–Mn pairs at 2.33 Å, none at 2.37 Å, all of the Mn–Mo pairs at 2.76 Å and none of the Mn–Mn pairs at 4.07 Å) (0.6 μB on Mo and 1.4 μB on Mn)", "energy_meV_per_magnetic_atom": 0}]}, "ground_state": {"method": "r²SCAN", "program": "dft", "energy_above_hull_meV_per_atom": 284}, "notes_on_the_results": {"notes": ["By their coarse meshes of k-points, the list's energies can be several meV off.", "Spins are opposed in 2/3 of the Mn–Mn pairs at 2.37 Å and in 2/3 at 2.39 Å. The spins form alternating (100) layers, 1.7 Å apart.", "This is the lowest state found from 15 collinear starts. The list's distances and energies, per Mn, are from rougher runs with fewer k-points, on the structure relaxed from parallel spins. With the two compared states relaxed and with the full k-points, this state lies 191 meV per Mn below the state that parallel spins led to. Some spins of a parallel start turned over by themselves, so there is no relaxed parallel state to compare with. The list leaves out further states, from −120 up.", "In its magnetic order, a distortion strains the crystal by up to 1.2% and shifts atoms by up to 0.01 Å, which is averaged out in the structure that is given."]}}